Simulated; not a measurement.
{"formula": "NdAuIn", "space_group": "P-62m", "property": "plasma frequency and Fermi velocity", "method": {"name": "r²SCAN", "program": "Our DFT code and BoltzTraP2 26.3.1", "known_error": "In our tests on 28 metals, its plasma frequencies missed the measured ones by 13% in the median and were mostly too high, most of all in the magnets Fe and FeSn, at 1.7 and 2.6 times the measured."}, "notes": ["BoltzTraP2 interpolated the bands from 108 irreducible k-points. The sums over the Fermi surface are at 300 K, without spin–orbit coupling. The plasma frequency is Drude's, unscreened. All electrons are taken to have one mean free path λ, which isn't calculated. Correlations that make electrons heavier are left out.", "The remaining notes are on the crystal's structure and ground state.", "Nd is calculated as trivalent, with its 4f electrons held in the core, so their moment and levels are left out. Its PAW file is pslibrary's, regenerated with an added f projector that was set by agreement with VASP.", "The ground state's values with spin–orbit coupling are our DFT code's without it, plus the changes that VASP finds in r²SCAN, since our DFT code can't add it with our PAW files that hold 4f electrons in the core."], "caution": "The crystal's structure or ground state is in some doubt; see the notes after the results.", "values": {"plasma_frequency_eV": 3.14, "rms_fermi_velocity_1e5_m_per_s": 4.54, "resistivity_times_mean_free_path_1e-16_ohm_m2": 23.6, "lowest_plasma_frequency_eV": 2.09, "highest_plasma_frequency_eV": 4.56, "resistivity_times_mean_free_path_along_best_axis_1e-16_ohm_m2": 11.4, "resistivity_times_mean_free_path_along_worst_axis_1e-16_ohm_m2": 50.0}, "structure": {"cell": {"a": 7.803, "c": 4.15}, "sites": [["Nd", "3f", 0.4094, 0, 0], ["Au", "1a", 0, 0, 0], ["Au", "2d", "1/3", "2/3", 0.5], ["In", "3g", 0.7478, 0, 0.5]], "relaxed_in": "r²SCAN", "starting_structure": "a measured one from the Crystallography Open Database"}, "ground_state": {"method": "r²SCAN", "program": "our DFT code", "energy_above_hull_meV_per_atom": 0, "magnetic_order_without_4f_moments": "none"}, "notes_on_the_results": {"notes": ["The plasma frequency is 2.09 eV in the ab plane and 4.56 along c, with a root mean square of 3.14. On their own k-mesh, these sums have 0.45 states per eV and atom at the Fermi level.", "The resistivity times λ is 50.0 × 10⁻¹⁶ Ω m² in the ab plane and 11.4 along c, with a harmonic mean of 23.6.", "The remaining notes are on the crystal's structure and ground state.", "Learned potentials relaxed some other structures of this formula and put them higher, and DFT didn't calculate them, so one may still be lower."]}, "run_times": {"this_property": ["Our DFT code, r²SCAN single point with band energies (9 atoms, 250 k-points, bands at 42 k-points): 27 s on 4 vCPUs (AMD EPYC).", "Our DFT code, r²SCAN single point with band energies, 2 runs (9 atoms, 250 k-points): 14 s (bands at 108 k-points) and 25 s (bands at 320 k-points) on 16 vCPUs (AMD EPYC).", "BoltzTraP2, band interpolation and Boltzmann transport, 2 runs (9 atoms, 6 bands): 6 s (108 irreducible k-points) and 7 s (42 irreducible k-points) on 4 vCPUs (AMD EPYC).", "Together these used 13 vCPU-minutes."]}}